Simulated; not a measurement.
{"material": "Pd₃Bi with Ag on 10 of 24 Pd sites and Al on 2 of 8 Bi sites", "family": "alloyed compounds of solder joints and wire bonds", "design": {"compound": "Pd3Bi", "pad_additive": "Ag", "pad_percent": 40, "solder_additive": "Al", "solder_percent": 30}, "formula": "Pd7Ag5Bi3Al", "started_from": "a structure of the plain compound from a list of calculated crystals, which a learned potential may have relaxed", "space_group_of_that_start": "Pmma", "method": "r²SCAN, at 0 K, with the cell and atoms relaxed and without spin–orbit coupling. Most runs of bands are", "check_against_measurements": {"summary": "For plain compounds the change of volume passed its check against diffraction, where differences between two missed by 1.6 percentage points (root mean square, 106 crystals), or 2.1 for those of Fe and Co (19). So did an additive's effect on it in alloys without Fe or Co, missing by 0.8 in 10 series. The heat was compared with calorimetry on 52 crystals, and on 11 additions, whose effects it missed by 3.7 kJ for each mole of atoms, against a bar of 2.5, and the energy above rivals is unchecked.", "properties": {"change of volume": {"bar": "missed, with an error in an additive's effect of 1.01 percentage points in alloys with Fe or Co, the only ones that missed, against a bar of 1 and 1.7 for predicting no change", "least_change_taken_as_resolved": "2.2 percentage points"}, "heat of reaction": {"bar": "missed, with an error in a change of 11 kJ for each mole of atoms, against a bar of 8 and 27 for predicting no change", "least_change_taken_as_resolved": "11.1 kJ/mol of atoms"}}}, "warnings": "The compound is in the lowest of the ordered structures that were tried, which isn't always the one that is known, and it may form only when hot or under pressure. Most measured compounds of Cu, Ni, Fe and Co give out more heat than is calculated, so a positive heat needn't mean that one doesn't form. The rivals are the elements and a list of binary compounds, calculated in the same way, with no solid solutions or ternary compounds. Phonons aren't tested.", "volume_change_on_forming_from_the_solid_elements_percent": -10.46, "heat_of_formation_kJ_per_mole_of_atoms": -22.89, "energy_above_its_rivals_kJ_per_mole_of_atoms": 5.91, "rivals_lowest_mixture_by_shares_of_the_atoms": {"Ag": 0.312, "Pd2Al": 0.188, "Pd5Bi2": 0.292, "PdBi": 0.208}, "largest_move_of_an_atom_on_relaxing_angstrom": 0.88, "largest_strain_of_the_cells_shape_percent": 10.5, "passes_the_test_of_stability": false, "test_of_stability": "On relaxing, no atom moves by over 0.6 Å and the cell's shape strains by at most 12%. The crystal also lies at most 5 kJ for each mole of atoms above its rivals, or, if the compound without additives already lies above its own rivals, at most 5 kJ more than that.", "volume_cubic_angstrom_per_atom": 17.761, "density_g_per_cm3": 11.326, "structure_before_relaxing": {"cell_angstrom": [[5.8619, -5.088, 0.0], [5.8619, 5.088, 0.0], [-5.8619, 0.0, 9.5536]], "symbols": ["Bi", "Bi", "Al", "Al", "Ag", "Ag", "Pd", "Pd", "Ag", "Ag", "Ag", "Ag", "Pd", "Pd", "Pd", "Pd", "Bi", "Bi", "Bi", "Bi", "Pd", "Pd", "Pd", "Pd", "Ag", "Ag", "Ag", "Ag", "Pd", "Pd", "Pd", "Pd"], "fractional_positions": [[0.55337, 0.44663, 0.0], [0.44663, 0.05337, 0.5], [0.75, 0.0, 0.25], [0.0, 0.25, 0.75], [0.42273, 0.82651, 0.0], [0.17349, 0.57727, 0.0], [0.82651, 0.92273, 0.5], [0.57727, 0.67349, 0.5], [0.75, 0.0, 0.75], [0.5, 0.75, 0.25], [0.69462, 0.30538, 0.5], [0.80538, 0.69462, 0.0], [0.87541, 0.62541, 0.75], [0.87459, 0.62459, 0.25], [0.12459, 0.87459, 0.75], [0.62541, 0.37541, 0.25], [0.05337, 0.94663, 0.0], [0.94663, 0.55337, 0.5], [0.25, 0.5, 0.25], [0.5, 0.75, 0.75], [0.92273, 0.32651, 0.0], [0.67349, 0.07727, 0.0], [0.32651, 0.42273, 0.5], [0.07727, 0.17349, 0.5], [0.25, 0.5, 0.75], [0.0, 0.25, 0.25], [0.19462, 0.80538, 0.5], [0.30538, 0.19462, 0.0], [0.37541, 0.12541, 0.75], [0.37459, 0.12459, 0.25], [0.62459, 0.37459, 0.75], [0.12541, 0.87541, 0.25]]}, "structure_after_relaxing": {"cell_angstrom": [[6.4706, -4.6729, -0.0286], [6.4706, 4.6729, -0.0286], [-6.5214, 0.0, 9.4273]], "symbols": ["Bi", "Bi", "Al", "Al", "Ag", "Ag", "Pd", "Pd", "Ag", "Ag", "Ag", "Ag", "Pd", "Pd", "Pd", "Pd", "Bi", "Bi", "Bi", "Bi", "Pd", "Pd", "Pd", "Pd", "Ag", "Ag", "Ag", "Ag", "Pd", "Pd", "Pd", "Pd"], "fractional_positions": [[0.64759, 0.35241, 0.0], [0.37523, 0.1245, 0.5], [0.77028, 0.02049, 0.27921], [-0.02049, 0.22972, 0.72079], [0.5214, 0.7719, 0.03353], [0.2281, 0.4786, -0.03353], [0.75248, 1.00193, 0.49403], [0.49413, 0.74287, 0.49451], [0.73627, -0.01365, 0.74495], [0.47913, 0.72929, 0.24434], [0.62682, 0.37318, 0.5], [0.87469, 0.62522, -9e-05], [0.89949, 0.58428, 0.74645], [0.85023, 0.66595, 0.25338], [0.10744, 0.89915, 0.7425], [0.6425, 0.35124, 0.25765], [0.10202, 0.89798, 0.0], [0.8755, 0.62477, 0.5], [0.23986, 0.49001, 0.24487], [0.50999, 0.76014, 0.75513], [0.99417, 0.24457, -0.04675], [0.75543, 0.00583, 0.04675], [0.25713, 0.50587, 0.50549], [-0.00193, 0.24752, 0.50597], [0.27071, 0.52087, 0.75566], [0.01365, 0.26373, 0.25505], [0.12402, 0.87598, 0.5], [0.37478, 0.12531, 9e-05], [0.33405, 0.14977, 0.74662], [0.41572, 0.10051, 0.25355], [0.64876, 0.3575, 0.74235], [0.10085, 0.89256, 0.2575]]}, "unchecked_band_gap_on_the_k_mesh_eV_negative_for_an_overlap": {"r²SCAN": -0.39, "HSE06 (r²SCAN's plus their difference on a coarser mesh)": -0.43}, "additives_sites": "One ordered arrangement, the lowest that the learned potential PET-MAD found on relaxing candidates. It also gave the starting volume.", "run_times": ["search of arrangements with the learned potential PET-MAD (32 atoms): 471 s on 16 vCPUs (Intel Xeon).", "r²SCAN relaxation of the cell, 2 runs (32 atoms): 1,151 to 1,202 s each on 16 vCPUs (AMD EPYC).", "r²SCAN bands in the DFT code, 2 runs (32 atoms): 18 to 176 s each on 16 vCPUs (AMD EPYC).", "HSE06 bands in the DFT code (32 atoms): 291 s on 60 vCPUs (AMD EPYC)."]}